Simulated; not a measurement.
{"material": "amorphous Si₇₉Li₂₁ oxide", "family": "silicate glasses and oxynitrides", "design": {"base": "Si", "second": "Li", "second_percent": 21, "third": null, "third_percent": 0, "fourth": null, "fourth_percent": 0, "nitrogen": 0}, "nominal_atomic_percent": {"Li": 7.82, "O": 62.76, "Si": 29.42}, "method": "One cell of this glass, which learned potentials quenched from the melt and DFT then relaxed. One cell's values scatter about the glass's. Springs kept the hot anions from pairing. So fast a quench leaves more disorder than a real glass has, and the composition may really crystallise or unmix. VASP then calculated the cells in r²SCAN+rVV10 at one k-point, without spin. A cell counts as relaxed if no force is over 0.15 eV/Å. A learned potential proposes how the ions follow a strain or a field, and directions in which it slides are pinned. That can leave one cell's modulus a fifth too high. The moduli are Voigt's averages, an upper bound. Neighbours are counted within 1.32 times the cation's usual distance to its three nearest anions, and their means are over the cations. The mean bond length averages each kind of bond's median. The formation energy is from the elements' crystals and molecules, whose runs had their own cutoff and k-meshes, with no correction. The electrons' responses are plain r²SCAN's. The spectrum is of independent electrons on a finer mesh, with the empty bands raised by HSE06's shift. Tauc's line is fitted where α is 30,000 to 200,000 per cm, and no gap is given where it ends well below the cells' lowest transitions. The index is at 633 nm, from ε∞ in a finite field, with that spectrum's dispersion.", "check_against_measurements": {"summary": "Against measurements on dense films and bulk glasses of oxides and oxynitrides, this method's mean error, and its root-mean-square error in a change, were: density 1% low and 5% (45 cases); Young's modulus 18% low and 21% (29 cases); index 1% high and 3% (34 cases); dielectric constant κ 3% low and 37% (76 cases); Tauc gap 13% low and 23% (31 cases, and 1 with no value). Over amorphous materials of all sorts, they were 1% high and 2% for 50 bond lengths, and 1% high and 13% for 53 coordination numbers. No formation energy or thermal conductivity was compared.", "properties": {"density": {"bar": "met", "least_change_taken_as_resolved": "12%"}, "Young's modulus": {"bar": "missed, with an error in a change of 21% (23% among films), against a bar of 11% and 64% for predicting no change", "least_change_taken_as_resolved": "26%"}, "refractive index": {"bar": "missed, with an error in a change of 4.1% among films, against a bar of 3.5% and 19% for predicting no change", "least_change_taken_as_resolved": "7%"}, "dielectric constant κ": {"bar": "missed, with an error in a change of 37% (45% among films), against a bar of 15% and 90% for predicting no change", "least_change_taken_as_resolved": "45%"}, "Tauc gap": {"bar": "missed, with an error in a change of 23%, against a bar of 9% and 39% for predicting no change", "least_change_taken_as_resolved": "26%"}, "mean bond length": {"bar": "missed, with an error in a change of 2.7% among films, against a bar of 2% and 22% for predicting no change", "least_change_taken_as_resolved": "4%"}, "mean coordination number": {"bar": "missed, with an error in a change of 13% (15% among films), against a bar of 10% and 69% for predicting no change", "least_change_taken_as_resolved": "17%"}}}, "atoms_in_the_cell": {"Li": 8, "O": 64, "Si": 30}, "density_g_per_cm3": 2.349, "youngs_modulus_gpa": 61.735, "mean_coordination": 3.868, "mean_bond_length_angstrom": 1.674, "formation_energy_ev_per_atom": -2.894, "static_dielectric_constant": 4.862, "refractive_index": 1.503, "tauc_gap_ev": 7.279, "bulk_modulus_gpa": 38.146, "shear_modulus_gpa": 25.09, "electronic_dielectric_constant": 2.235, "hse06_gap_between_levels_at_gamma_ev": 6.339, "failures": [], "structure_from_the_learned_potential": {"cubic_cell_side_angstrom": 11.098, "positions_angstrom": {"Li": [[9.04, 3.934, 0.934], [9.728, 3.055, 4.964], [6.859, 2.248, 6.553], [9.294, 9.362, 11.068], [8.408, 4.326, 7.306], [9.904, 11.01, 4.359], [9.506, 7.907, 3.315], [8.917, 6.554, 0.544]], "O": [[3.36, 0.948, 1.998], [8.065, 3.695, 5.498], [5.607, 7.283, 2.125], [10.285, 3.954, 8.23], [4.005, 9.422, 1.965], [2.53, 3.175, 0.811], [5.229, 7.427, 6.987], [4.334, 5.834, 3.902], [6.933, 5.796, 4.035], [0.808, 1.809, 7.599], [0.291, 3.765, 5.881], [2.202, 10.365, 3.572], [5.701, 8.093, 4.566], [8.611, 10.821, 1.007], [9.805, 8.197, 8.606], [9.383, 1.512, 9.856], [0.103, 6.157, 9.352], [5.232, 2.387, 7.866], [6.947, 1.048, 10.133], [1.872, 10.332, 0.737], [2.644, 5.181, 10.249], [4.439, 4.742, 8.404], [1.123, 8.047, 7.726], [1.502, 6.166, 6.061], [5.896, 1.924, 1.286], [4.494, 1.06, 10.16], [0.753, 8.556, 10.29], [1.409, 10.768, 9.063], [10.186, 1.658, 3.89], [8.623, 9.524, 6.707], [3.669, 9.315, 5.661], [6.622, 5.023, 7.69], [0.722, 5.349, 3.839], [9.124, 5.007, 10.539], [8.092, 8.051, 11.036], [10.868, 1.455, 1.264], [7.266, 3.464, 2.953], [3.317, 0.662, 7.703], [8.507, 2.184, 1.049], [1.517, 10.797, 6.215], [7.852, 7.07, 7.139], [9.016, 9.694, 3.398], [6.599, 9.67, 2.235], [3.931, 3.329, 2.974], [2.954, 2.754, 9.218], [6.047, 9.929, 6.554], [7.13, 9.457, 8.946], [7.766, 0.626, 7.694], [10.407, 3.826, 2.328], [10.219, 7.454, 6.095], [2.812, 4.121, 5.165], [7.491, 0.811, 3.116], [9.938, 6.446, 2.229], [6.311, 7.016, 9.34], [1.175, 5.453, 1.33], [5.562, 8.837, 11.038], [5.522, 3.759, 4.969], [0.413, 3.831, 10.504], [10.558, 10.708, 10.787], [1.209, 8.55, 5.054], [1.441, 2.437, 3.058], [7.55, 3.017, 8.415], [1.754, 4.381, 7.862], [5.759, 3.435, 10.201]], "Si": [[7.346, 10.156, 7.514], [7.022, 4.187, 4.398], [2.991, 4.341, 8.915], [0.932, 10.172, 10.517], [5.445, 8.811, 1.548], [1.709, 0.439, 7.662], [9.122, 8.048, 7.141], [4.025, 1.668, 8.728], [5.877, 3.799, 8.576], [1.698, 4.417, 0.219], [7.975, 10.459, 2.48], [11.056, 5.347, 2.413], [7.296, 2.074, 2.122], [0.537, 3.397, 7.472], [4.14, 4.261, 4.261], [6.411, 6.632, 7.793], [9.598, 0.922, 0.345], [6.829, 8.337, 10.141], [2.224, 9.811, 5.102], [2.819, 2.447, 2.212], [1.362, 4.826, 5.197], [5.749, 1.898, 10.788], [7.991, 1.59, 9.048], [5.657, 6.751, 3.651], [10.427, 4.759, 9.705], [5.143, 8.698, 5.957], [0.755, 7.554, 6.226], [10.957, 2.277, 2.659], [0.21, 7.716, 9.037], [2.835, 10.523, 2.045]]}}, "structure_relaxed_by_dft": {"cubic_cell_side_angstrom": 11.076, "positions_angstrom": {"Li": [[8.932, 3.99, 1.07], [9.737, 3.04, 4.958], [6.827, 2.271, 6.504], [9.35, 9.34, 0.109], [8.407, 4.337, 7.273], [9.845, 10.941, 4.434], [9.405, 7.84, 3.338], [8.892, 6.526, 0.538]], "O": [[3.364, 0.923, 1.98], [8.082, 3.707, 5.471], [5.629, 7.277, 2.101], [10.243, 3.945, 8.219], [3.981, 9.371, 1.922], [2.539, 3.156, 0.82], [5.177, 7.445, 6.982], [4.34, 5.818, 3.874], [6.942, 5.814, 4.025], [0.781, 1.797, 7.587], [0.294, 3.762, 5.87], [2.191, 10.328, 3.546], [5.682, 8.089, 4.55], [8.611, 10.825, 1.043], [9.721, 8.083, 8.554], [9.38, 1.57, 9.844], [0.083, 6.115, 9.39], [5.221, 2.391, 7.82], [6.952, 1.053, 10.102], [1.848, 10.295, 0.723], [2.639, 5.167, 10.241], [4.43, 4.746, 8.381], [1.08, 8.018, 7.733], [1.527, 6.144, 6.082], [5.878, 1.908, 1.278], [4.498, 1.036, 10.112], [0.649, 8.54, 10.283], [1.398, 10.721, 9.026], [10.18, 1.598, 3.919], [8.668, 9.534, 6.672], [3.673, 9.349, 5.651], [6.602, 5.031, 7.64], [0.761, 5.368, 3.843], [9.083, 4.941, 10.565], [8.115, 8.065, 11.027], [10.855, 1.467, 1.278], [7.254, 3.494, 2.92], [3.294, 0.667, 7.663], [8.488, 2.198, 1.052], [1.481, 10.774, 6.185], [7.781, 7.096, 6.993], [8.951, 9.651, 3.421], [6.55, 9.702, 2.212], [3.95, 3.292, 2.983], [2.961, 2.746, 9.201], [6.078, 9.924, 6.519], [7.161, 9.463, 8.907], [7.793, 0.655, 7.662], [10.379, 3.798, 2.415], [10.204, 7.411, 6.04], [2.831, 4.104, 5.171], [7.463, 0.834, 3.137], [9.885, 6.394, 2.238], [6.384, 7.017, 9.29], [1.146, 5.411, 1.33], [5.58, 8.828, 10.981], [5.543, 3.762, 4.963], [0.421, 3.779, 10.478], [10.522, 10.727, 10.752], [1.24, 8.51, 5.053], [1.457, 2.418, 3.077], [7.529, 3.035, 8.387], [1.741, 4.365, 7.858], [5.743, 3.426, 10.169]], "Si": [[7.379, 10.162, 7.476], [7.034, 4.206, 4.379], [2.987, 4.336, 8.9], [0.904, 10.153, 10.482], [5.438, 8.798, 1.512], [1.688, 0.431, 7.634], [9.091, 8.017, 7.063], [4.022, 1.661, 8.686], [5.871, 3.806, 8.542], [1.693, 4.385, 0.22], [7.939, 10.455, 2.497], [11.031, 5.32, 2.44], [7.271, 2.08, 2.12], [0.522, 3.388, 7.465], [4.152, 4.246, 4.257], [6.386, 6.639, 7.736], [9.579, 0.956, 0.353], [6.869, 8.346, 10.101], [2.218, 9.797, 5.081], [2.829, 2.422, 2.217], [1.382, 4.815, 5.2], [5.738, 1.889, 10.755], [7.996, 1.615, 9.023], [5.655, 6.753, 3.63], [10.384, 4.706, 9.72], [5.137, 8.711, 5.94], [0.761, 7.523, 6.221], [10.946, 2.244, 2.696], [0.151, 7.666, 9.031], [2.822, 10.48, 2.02]]}}, "run_times": ["melt and quench on the learned potential PET-MAD-S 1.6 (with VASP's single points, to correct its pressure), 5 runs (102 atoms): 7,158 to 9,037 s each on 4 vCPUs (AMD EPYC).", "r²SCAN+rVV10 relaxation in VASP, 6 runs (102 atoms): 247 to 1,111 s each on 16 vCPUs (AMD EPYC, Intel Xeon).", "r²SCAN response to a field in VASP, 4 runs (102 atoms): 652 to 1,185 s each on 16 vCPUs (AMD EPYC, Intel Xeon).", "r²SCAN response to a field in VASP (again, by damped steps, as the Born charges had missed their sum rule), 2 runs (102 atoms): 798 to 2,070 s each on 16 vCPUs (AMD EPYC, Intel Xeon).", "r²SCAN+rVV10 force constants in VASP, 4 runs (102 atoms): 400 to 1,335 s each on 16 vCPUs (AMD EPYC, Intel Xeon).", "r²SCAN+rVV10 elastic constants in VASP, 6 runs (102 atoms): 613 to 1,259 s each on 16 vCPUs (AMD EPYC, Intel Xeon).", "HSE06 levels in VASP, 4 runs (102 atoms): 113 to 152 s each on 16 vCPUs (AMD EPYC, Intel Xeon).", "r²SCAN optical spectrum in VASP, 4 runs (102 atoms): 335 to 878 s each on 16 vCPUs (AMD EPYC, Intel Xeon).", "melt and quench on the learned potential PET-MAD-S 1.6 (102 atoms): 4,475 s on 4 vCPUs (Intel Xeon)."]}